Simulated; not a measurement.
{"formula": "Nb2MoRh", "space_group": "P4/mmm", "property": "surface energy and work function", "of": {"face": "(1 0 0)", "termination": "half a plane of MoRh, with 2 Nb at 1.61 Å beneath it as cut"}, "method": {"name": "r²SCAN on a slab", "program": "dft", "known_error": "In our r²SCAN tests, work functions were 0.2 eV too low on average and up to 0.7 (37 faces of 16 crystals), and five elements' mean surface energies within 21% of measurement; compounds' are untested."}, "notes": ["The surface stress is rough: in our test on one face of a metal, it went from 0.8 to 1.9 N/m with the mesh and the thickness.", "The cut leaves half of one plane on each side, and a face that ends in a whole plane can have very different values.", "The cut breaks 19.7 Nb–Mo (2.75 Å), 19.7 Nb–Rh (2.79 Å), 9.9 Mo–Mo (3.22 Å), 9.9 Mo–Rh (3.15 Å), 9.9 Nb–Nb (3.22 Å) and 9.9 Rh–Rh (3.22 Å) bonds per nm², for the two new faces together.", "The slab is bare and stoichiometric. A learned potential (PET-OMat) chose its cut and starting positions, from which r²SCAN relaxed it. A reconstruction may have been missed, and no other thickness was tried."], "values": {"surface_energy_J_per_m2": 2.68, "work_function_eV": 3.66, "tensile_surface_stress_averaged_over_directions_N_per_m": 2.9, "outer_atoms_move_out_from_slab_middle_A": {"Mo": -0.24, "Rh": -0.33}}, "structure": {"cell": {"a": 3.217, "c": 6.308}, "sites": [["Nb", "2g", 0, 0, 0.2444], ["Mo", "1c", 0.5, 0.5, 0], ["Rh", "1d", 0.5, 0.5, 0.5]], "relaxed_in": "r²SCAN", "starting_structure": "a calculated one from the Alexandria database", "slab": {"atoms": 40, "thickness_A": 16.1, "surface_cell": {"a": 6.31, "b": 6.43, "gamma": 90.0}}}, "ground_state": {"method": "r²SCAN", "program": "dft", "energy_above_hull_meV_per_atom": 25, "magnetic_order": "none"}, "notes_on_the_results": {"notes": ["Another cut of this face gives 2.85 J/m², as the mean of its two sides.", "Another cut of this face gives 2.82 J/m²."]}, "run_times": {"this_property": ["The learned potential PET-OMat, first guess at the structure, which DFT may not use (4 atoms): 12 s on 4 vCPUs (AMD EPYC).", "The learned potential PET-OMat, screening and relaxations of candidate slabs, 3 runs (at most 112 atoms): from 27 s (1 face) to 2.0 min (14 faces) on 16 vCPUs, summing to 3.1 min.", "r²SCAN relaxation in a fixed cell (8 atoms, 144 k-points, cell with vacuum, 4 steps): 34 s on 4 vCPUs (Intel Xeon).", "r²SCAN relaxation in a fixed cell, 6 runs (cell with vacuum): from 17 s (16 atoms, 64 k-points, 5 steps) to 76 s (40 atoms, 36 k-points, 6 steps) on 16 vCPUs, summing to 4.9 min.", "r²SCAN single point, 7 runs: from 17 s (4 atoms, 3,179 k-points) to 48 s (8 atoms, 1,785 k-points) on 4 vCPUs (Intel Xeon), summing to 4.0 min.", "r²SCAN single point, 7 runs: from 10 s (8 atoms, 1,701 k-points) to 1.7 min (40 atoms, 72 k-points, cell with vacuum) on 16 vCPUs, summing to 5.8 min.", "Together these used 4.0 vCPU-hours.", "These runs were for 7 cuts of its faces together."]}}